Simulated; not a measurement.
{"formula": "Ca3ZnCoO6", "space_group": "C2/c", "property": "band gap", "method": {"name": "HSE06, without phonons or spin–orbit coupling", "program": "dft", "known_error": "In our tests on 44 magnetic insulators of 3d metals, HSE06 missed the measured gap, mostly an edge of absorption, by 0.7 eV on average, and was usually too wide."}, "notes": ["HSE06's band edges were sought on its k-mesh, at points where the ground state's bands lie at or near their edges, and where its own levels pointed to a narrower gap. So a place that symmetry doesn't fix is usually taken from those bands, and is only rough.", "Excitations within a partly filled d shell can absorb light far below this gap.", "Coordinates of k are in the reciprocal axes of the conventional cell.", "The remaining notes are on the crystal's structure and ground state.", "The crystal's structure is within 0.1 Å of space group R-3c.", "r²SCAN+U can choose the wrong magnetic order, or give one to a crystal that really has none.", "With a U, an order of the d orbitals can distort a crystal far more than it really does."], "values": {"band_gap_eV": 2.8, "gap_type": "indirect", "valence_top_at": "near k = (0.56, 0.14, 0.32)", "conduction_bottom_at": "Γ", "least_direct_gap_eV": 2.9, "least_direct_gap_at": "zone-boundary point k = (0.5, 0.5, −0.5)", "sizes_of_the_largest_moments_within_atomic_spheres_μB": {"Co": 0.99}}, "structure": {"cell": {"a": 8.734, "b": 9.015, "c": 6.344, "beta": 92.37}, "sites": [["Ca", "4e", 0, 0.1152, 0.25], ["Ca", "8f", 0.1832, 0.4322, 0.3848], ["Zn", "4e", 0, 0.7474, 0.25], ["Co", "4c", 0.25, 0.25, 0], ["O", "8f", 0.0677, 0.3517, 0.0486], ["O", "8f", 0.1301, 0.0852, 0.9197], ["O", "8f", 0.2294, 0.3152, 0.7141]], "relaxed_in": "r²SCAN+U (U = 2.3 eV on Co)", "starting_structure": "a guess, made by putting other elements into another crystal's structure, and relaxing or resizing it with learned potentials"}, "ground_state": {"method": "r²SCAN+U", "program": "dft", "energy_above_hull_meV_per_atom": 3, "band_gap_eV": 1.56, "magnetic_order": "antiferromagnetic"}, "notes_on_the_results": {"notes": ["The remaining notes are on the crystal's structure and ground state.", "The crystal's relaxation began in space group R-3c with 22 atoms in the primitive cell, and didn't keep that symmetry."]}, "run_times": {"this_property": ["HSE06 single point with band energies (22 atoms, 30 k-points, bands at 8 k-points, spin-polarised): 1.7 min on 16 vCPUs (AMD EPYC)."]}}